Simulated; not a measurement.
{"formula": "Ce3Th2PaN6", "space_group": "C2/m", "property": "magnetic ground state among collinear orders", "method": {"name": "r²SCAN", "program": "dft", "known_error": "On compounds of Ce, Yb and the actinides in our tests, it told rightly whether a magnet has a net moment or is an antiferromagnet in 29 of 41, and gave moments to 30 of 43 that have no magnetic order. Its competing phases and elements may have used any of our builds. Put on one zero, their energies agreed within 0.13 meV per atom in nine of ten, but about one magnetic run in fifty ended in another state."}, "notes": ["The moments are spins alone, and a site's is that within a sphere whose radius is about 0.4 of its atom's shortest bond.", "A label such as Ce1 counts that element's sites, in the structure's order.", "The values with spin–orbit coupling rest on a further run, with no atom moved and the spins started along c. All the others leave it out. A small change in Ce's spin doesn't show that the coupling matters little.", "Few compounds of Pa have been made, so a missing competing phase is likelier than usual.", "r²SCAN leaves the 4f electron of trivalent Ce at the Fermi level, which can make an insulator a metal. A partly filled 4f shell has several states in r²SCAN, and a calculation can end in one that is up to 0.1 eV per atom above the lowest.", "DFT can miss strong correlation in the 5f bands of protactinium, so the real states at the Fermi level may be quite different.", "r²SCAN can give a metal moments that are too large, or that the real one lacks, and can choose the wrong order.", "The moment on Ce is the spin alone, without the orbital moment, which opposes the spin and is usually larger."], "caution": "Some of these results are doubtful; see the notes after them.", "values": {"magnetic_order": "antiferromagnetic", "kind_of_order_is_decided_in_this_method": false, "net_moment_μB_per_formula_unit": 0.0, "site_moments_μB": {"Ce1": [0.73, -0.73], "Ce2": [0.73, -0.73]}, "with_spin_orbit": {"sizes_of_spin_moments_μB": {"Ce": 0.71}}, "without_it_on_the_same_k_points": {"sizes_of_spin_moments_μB": {"Ce": 0.73}}, "list_of_orders": [{"order": "the ground state's order (spins opposed in 1/3 of the Ce1–Ce2 pairs at 3.62 Å, 1/4 of the Ce2–Ce2 pairs at 6.24 Å and 2/3 at 6.27 Å)", "energy_meV_per_magnetic_atom": -5.2}, {"order": "spins opposed in 2/3 of the Ce1–Ce2 pairs at 3.62 Å, 3/4 of the Ce2–Ce2 pairs at 6.24 Å and 2/3 at 6.27 Å", "energy_meV_per_magnetic_atom": -4.3}, {"order": "spins opposed in half of the Ce1–Ce2 pairs at 3.62 Å, all of the Ce2–Ce2 pairs at 6.24 Å and 2/3 at 6.27 Å", "energy_meV_per_magnetic_atom": -4.2}, {"order": "spins opposed in all of the Ce1–Ce2 pairs at 3.62 Å, none of the Ce2–Ce2 pairs at 6.24 Å and none at 6.27 Å", "energy_meV_per_magnetic_atom": -3.5}, {"order": "parallel spins", "energy_meV_per_magnetic_atom": 0}]}, "structure": {"cell": {"a": 6.271, "b": 10.853, "c": 6.242, "beta": 109.57}, "sites": [["Ce", "2a", 0, 0, 0], ["Ce", "4g", 0, 0.333, 0], ["Th", "4h", 0, 0.1666, 0.5], ["Pa", "2d", 0, 0.5, 0.5], ["N", "4i", 0.2616, 0, 0.7328], ["N", "8j", 0.2342, 0.3423, 0.729]], "relaxed_in": "r²SCAN", "starting_structure": "a calculated one from the Alexandria database"}, "ground_state": {"method": "r²SCAN", "program": "dft", "energy_above_hull_meV_per_atom": 5}, "notes_on_the_results": {"notes": ["By their coarse meshes of k-points, the list's energies can be several meV off.", "The magnetic order is undecided, since the lowest states are too close to rank with confidence. One of them has a net moment of 0.9 μB per formula unit, and the values are for another. Spins are opposed in 1/3 of the Ce1–Ce2 pairs at 3.62 Å and in 2/3 of the Ce2–Ce2 pairs at 3.62 Å. The spins form (110) layers 1.7 Å apart, three up and three down.", "This is the lowest state found from 15 collinear starts. The list's distances and energies, per Ce, are from rougher runs with fewer k-points, on the structure relaxed from parallel spins. With the full k-points, and relaxed only where that promised a gain, this state lies 4.7 meV per Ce below parallel spins. Relaxing this order promised next to no gain, so its structure is the one to which the parallel start relaxed. The list leaves out further states, from −3.8 up."]}}